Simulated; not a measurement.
{"formula": "CsAgF3", "space_group": "I4/mcm", "property": "surface energy and band edges", "of": {"face": "(1 1 0)", "termination": "half a plane of Cs, with F at 0.20 Å beneath it as cut"}, "method": {"name": "r²SCAN on a slab, with HSE06 for the band edges that are marked so", "program": "dft", "known_error": "Magnets with a gap are untested, and on ten faces of other crystals ionisation energies were on average 0.8 eV too low in r²SCAN and 0.4 eV off in HSE06, and up to 1.7 and 1.1 too low."}, "notes": ["The slab was started in the crystal's magnetic order, and no other was tried at the face.", "The moments are sizes, for each element's outermost atoms, however deep those lie. Each is within a sphere whose radius is about 0.4 of its atom's shortest bond, so a change in that bond at the face changes the value by that alone.", "The cut leaves half of one plane on each side, and a face that ends in a whole plane can have very different values.", "The cut breaks 30.6 Cs–F (3.14 to 3.23 Å) and 5.1 Ag–F (2.48 Å) bonds per nm², for the two new faces together.", "The slab's atoms weren't shaken in DFT, so any distortion that orders the orbitals at the face may have been missed. In our tests with a U on six faces whose ions have a choice of orbitals, shaking lowered two surface energies, by 12 and 23%.", "The slab is bare and stoichiometric. A learned potential (PET-OMat) chose its cut and starting positions, from which r²SCAN relaxed it, with its middle held. A reconstruction may have been missed.", "The remaining notes are on the crystal's structure and ground state.", "r²SCAN can choose the wrong magnetic order, or give one to a crystal that really has none."], "caution": "The crystal's structure or ground state is in some doubt; see the notes after the results.", "structure": {"cell": {"a": 6.451, "c": 8.585}, "sites": [["Cs", "4a", 0, 0, 0.25], ["Ag", "4d", 0, 0.5, 0], ["F", "4b", 0, 0.5, 0.25], ["F", "8h", 0.2279, 0.7279, 0]], "relaxed_in": "r²SCAN", "starting_structure": "a measured one from the Crystallography Open Database", "slab": {"atoms": 100, "thickness_A": 22.8, "surface_cell": {"a": 8.58, "b": 9.12, "gamma": 90.0}}}, "values": {"surface_energy_J_per_m2": 0.39, "ionisation_energy_eV": 4.78, "electron_affinity_eV": 4.56, "ionisation_energy_hse06_eV": 5.94, "electron_affinity_hse06_eV": 3.96, "gap_at_face_eV": 0.22, "tensile_surface_stress_averaged_over_directions_N_per_m": 0.4, "outer_atoms_move_out_from_slab_middle_A": {"Cs": -0.18}, "moment_within_spheres_of_topmost_atoms_μB": {"Ag": 0.42}, "their_moment_within_spheres_in_the_crystal_μB": {"Ag": 0.42}}, "ground_state": {"method": "r²SCAN", "program": "dft", "energy_above_hull_meV_per_atom": 0, "magnetic_order": "antiferromagnetic"}, "notes_on_the_results": {"notes": ["The remaining notes are on the crystal's structure and ground state.", "Without a U, the gap in r²SCAN of a compound with moments on an open d shell can be several times too narrow."]}, "run_times": {"this_property": ["The learned potential PET-OMat, first guess at the structure, which DFT may not use (20 atoms): 9 s on 4 vCPUs (AMD EPYC).", "The learned potential PET-OMat, screening and relaxations of candidate slabs, 4 runs: from 41 s (at most 96 atoms, 1 face) to 5.8 min (at most 96 atoms, 8 faces) on 16 vCPUs, summing to 13 min.", "r²SCAN relaxation in a fixed cell, 12 runs (spin-polarised, cell with vacuum): from 57 s (60 atoms, 9 k-points, 4 steps) to 8.4 min (40 atoms, 24 k-points, 5 steps) on 16 vCPUs, summing to 39 min.", "r²SCAN single point, 15 runs (spin-polarised): from 10 s (20 atoms, 128 k-points) to 9.5 min (60 atoms, 54 k-points, cell with vacuum) on 16 vCPUs (AMD EPYC), summing to 41 min.", "r²SCAN single point with band energies, 3 runs (spin-polarised, cell with vacuum): from 2.3 min (60 atoms, 20 k-points, bands at 16 k-points) to 8.9 min (60 atoms, 54 k-points, bands at 17 k-points) on 16 vCPUs (AMD EPYC), summing to 16 min.", "r²SCAN single point with band energies, 2 runs (20 atoms, bands at 1 k-point, spin-polarised): 16 s (32 k-points) and 19 s (64 k-points) on 4 vCPUs (AMD EPYC).", "HSE06 single point with band energies (20 atoms, 32 k-points, bands at 2 k-points, spin-polarised): 50 s on 16 vCPUs (AMD EPYC).", "HSE06 single point, 4 runs (spin-polarised, cell with vacuum): from 1.9 min (40 atoms, 6 k-points) to 6.1 min (40 atoms, 8 k-points) on 16 vCPUs (AMD EPYC), summing to 18 min.", "Together these used 34 vCPU-hours.", "These runs were for 4 cuts of its faces together."]}}